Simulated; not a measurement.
{"formula": "SiSe", "space_group": "C2", "property": "Bader charges", "method": {"name": "r²SCAN+rVV10, with Bader's analysis of the density", "program": "our DFT code", "known_error": "In our tests on over 100 crystals, our DFT code's and VASP's mean charges of an element differed by 0.01 e in the median, and by about 0.3 e at most, in perchlorates, where our DFT code's match a calculation with all the electrons."}, "notes": ["A Bader charge is not an oxidation state: in a salt it's usually smaller, and in an alloy it also counts how the atoms share the space.", "Our own script averages the atoms' charges, and gives any maximum of the density on a bond between two like atoms of a non-metal or metalloid to those atoms.", "Electrons between the atoms, as in an electride, count as an atom's unless the density has a maximum there.", "The remaining notes are on the crystal's structure and ground state.", "The crystal's structure is within 0.1 Å of space group C2/m."], "caution": "The crystal's structure or ground state is in some doubt; see the notes after the results.", "structure": {"cell": {"a": 8.399, "b": 3.98, "c": 6.714, "beta": 110.86}, "sites": [["Si", "4c", 0.1737, 0, 0.4998], ["Se", "4c", 0.0811, 0.9877, 0.7845]], "relaxed_in": "r²SCAN+rVV10", "starting_structure": "a calculated one from the Alexandria database"}, "values": {"mean_charges_e": {"Si": 1.11, "Se": -1.11}, "mean_basin_volumes_Å3": {"Si": 14.9, "Se": 37.5}}, "ground_state": {"method": "r²SCAN+rVV10", "program": "our DFT code", "energy_above_hull_meV_per_atom": 99, "magnetic_order": "none"}, "notes_on_the_results": {"notes": ["The remaining notes are on the crystal's structure and ground state.", "The crystal's relaxation began in space group P1 with 4 atoms in the primitive cell, and ended within 0.03 Å of the higher symmetry of space group C2.", "The ground state's bands, in r²SCAN+rVV10, touch or overlap only slightly, and that functional can close a real gap."]}, "run_times": {"this_property": ["Our DFT code, r²SCAN+rVV10 single point with Bader charges (4 atoms, 2,100 k-points): 29 s on 16 vCPUs (AMD EPYC)."]}}